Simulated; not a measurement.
{"material": "amorphous Si₁O₀.₄₄N₁.₀₄ on monolayer MoS₂", "family": "amorphous insulators on monolayer channels", "design": {"channel": "MoS2", "host": "Si", "guest": null, "share": 0.5, "nitrogen": 0.7}, "what": "one periodic stack of amorphous Si₁O₀.₄₄N₁.₀₄ and monolayer MoS₂, with two interfaces", "formula": "Mo12H8N60O26S24Si56", "method": "A stack is periodic, with one perfect trigonal prismatic sheet of 12 formula units between the two faces of a film of the insulator. The film was melted and quenched alone by the learned potential PET-MAD, with every mass set to 25 u, and four hydrogens on each face, which extra anions balance (two H₂O in an oxide). Restraints kept it within 21 Å, the anions apart, and each hydrogen on an anion near its face. That potential, with D3's dispersion, laid the sheet on the film and set the stack's height. Then r²SCAN+rVV10 relaxed its atoms for up to about eight steps at Γ, and r²SCAN at one other k-point lined up the sheet and the film's middle by the potentials at their atoms. The insulator's edges are medians over 5 cells of the glass alone, which PET-MAD quenched and r²SCAN relaxed. They are from PBE0 with 1/ε∞ of exact exchange, in one snapshot of PET-MAD's zero-point and 300 K vibrations. The sheet is cut from the 2H crystal, as r²SCAN+rVV10 relaxes that. Its edges are the free sheet's in HSE06, each moved as spin–orbit coupling moves r²SCAN's. The code is our DFT code, but for the crystal, the spin–orbit shifts and the glass's ε∞, which are VASP's.", "check_against_measurements": {"summary": "This method failed its check, against 20 barriers for holes by photoemission on MoS₂ and WS₂ of one or more layers. A change of insulator was 1.31 eV off (root mean square), where 0.5 was allowed and predicting no change gives 1.28. The values were 1.0 eV off, and the worst, one each of TiO₂ and ZnO, 2.5 eV. Three changes of channel on silica were 0.95 eV off, against 0.57. Six conduction edges by internal photoemission were from 0.4 eV too low to 1.4 eV too high. These figures are from before hydrogen was tethered to the anions in the melt. The channel's gap, which the barrier for electrons subtracts, is unchecked, as are the density, the permittivity and the bonds.", "properties": {}}, "caveats": ["The barriers rest on the dipoles of the film's faces, which the potential and the assumed amount of hydrogen set, and the standard errors leave that out. The potential feels no long-range field, and nothing keeps a film unpolarised. So a stack's barriers are for the film's middle, between faces whose own can differ by 2 eV. An insulator that is grown on a sheet may meet it quite differently, and its screening of the sheet's gap isn't included.", "A stack has a gap if r²SCAN gives it over 0.3 eV at its one k-point. The others are averaged in, and the mean is unsound if they are the majority.", "By our own rule, a cell is partly crystallised if its cations' strongest Bragg peak is over half a perfect crystal's. Glassy ones have 0.15 to 0.4 of it, and some lie between.", "The hybrid's gaps of these glasses can miss those of real films by about 2 eV either way. Silica's is 9.9 eV against a measured 8.9 (Afanas'ev and Stesmans, 2000).", "The quick quench leaves defects in some films, such as molecules of water, or silicon with under four anions."], "this_stack": {"electron_barrier_ev": 3.375, "hole_barrier_ev": 0.325, "r2scan_gap_at_one_k_point_ev": 1.039}, "mean_of_all_stacks": {"electron_barrier_ev": null, "hole_barrier_ev": null, "percent_with_a_gap": 43.75}, "partly_crystallised": false, "strongest_bragg_peak_of_the_cations": 0.162, "closest_pair_across_without_hydrogen": {"atoms": "S–Si", "angstrom": 3.02}, "hydrogens_on_no_anion": 0, "oxygens_with_two_or_more_hydrogens": 0, "silicons_with_under_four_anions": 7, "quench_ps": 14.1, "structure_from_learned_potential": {"lattice_angstrom": [[11.0, 0.0, 0.0], [-5.5, 9.526, 0.0], [0.0, 0.0, 26.612]], "sites_fractional": [["Mo", 0.1678, 0.656, 0.0585], ["S", 0.8352, 0.3226, 0.0002], ["S", 0.8347, 0.3232, 0.1167], ["Mo", 0.3347, 0.9885, 0.0584], ["S", 0.0014, 0.6559, 1.0], ["S", 0.0008, 0.6557, 0.1168], ["Mo", 0.1692, 0.155, 0.0581], ["S", 0.8343, 0.8214, 0.0002], ["S", 0.8351, 0.8216, 0.1171], ["Mo", 0.335, 0.4889, 0.0585], ["S", 0.0005, 0.1548, 0.0003], ["S", 0.0005, 0.1547, 0.1158], ["Mo", 0.5001, 0.8212, 0.0593], ["S", 0.1683, 0.4895, 0.0], ["S", 0.168, 0.4896, 0.1169], ["Mo", 0.5027, 0.3227, 0.058], ["S", 0.1681, 0.9882, 0.9998], ["S", 0.1683, 0.9889, 0.1166], ["Mo", 0.668, 0.655, 0.0587], ["S", 0.3356, 0.3228, 0.9998], ["S", 0.3369, 0.3224, 0.1164], ["Mo", 0.833, 0.9863, 0.0587], ["S", 0.5015, 0.6559, 0.0005], ["S", 0.5009, 0.655, 0.1172], ["Mo", 0.6677, 0.1549, 0.0585], ["S", 0.3349, 0.822, 0.0004], ["S", 0.3334, 0.8225, 0.1172], ["Mo", 0.8343, 0.4893, 0.058], ["S", 0.5015, 0.1549, 0.9999], ["S", 0.5013, 0.156, 0.1167], ["Mo", 0.0014, 0.822, 0.0584], ["S", 0.6683, 0.4899, 0.9999], ["S", 0.6681, 0.4883, 0.1168], ["Mo", 0.0015, 0.3231, 0.0583], ["S", 0.6661, 0.9855, 0.0012], ["S", 0.6675, 0.9888, 0.1174], ["O", 0.0763, 0.4325, 0.7544], ["Si", 0.7137, 0.6793, 0.7927], ["Si", 0.8551, 0.6185, 0.3016], ["O", 0.0688, 0.0359, 0.5372], ["N", 0.939, 0.3181, 0.8459], ["Si", 0.911, 0.1853, 0.5265], ["O", 0.5408, 0.894, 0.7871], ["N", 0.8656, 0.7909, 0.5161], ["N", 0.8748, 0.5317, 0.3483], ["Si", 0.2109, 0.3908, 0.5394], ["O", 0.3686, 0.8888, 0.4809], ["Si", 0.6429, 0.941, 0.5194], ["N", 0.8034, 0.5704, 0.6294], ["O", 0.4129, 0.1121, 0.6646], ["Si", 0.587, 0.4851, 0.4613], ["N", 0.6695, 0.2436, 0.3677], ["N", 0.6496, 0.4116, 0.7032], ["O", 0.7584, 0.8971, 0.2505], ["O", 0.6088, 0.8733, 0.7083], ["Si", 0.4817, 0.941, 0.4372], ["N", 0.2667, 0.2578, 0.8125], ["N", 0.3468, 0.1886, 0.3761], ["N", 0.8159, 0.0082, 0.5371], ["Si", 0.0962, 0.9151, 0.2924], ["N", 0.0424, 0.7359, 0.2858], ["Si", 0.3791, 0.2453, 0.7729], ["Si", 0.3712, 0.9215, 0.5403], ["Si", 0.0848, 0.9696, 0.652], ["Si", 0.1291, 0.6179, 0.5315], ["Si", 0.2185, 0.2167, 0.2576], ["Si", 0.0867, 0.4499, 0.6925], ["N", 0.0537, 0.9752, 0.7182], ["N", 0.299, 0.2873, 0.5345], ["Si", 0.0426, 0.3892, 0.4462], ["N", 0.9377, 0.4534, 0.4244], ["Si", 0.4234, 0.698, 0.5689], ["O", 0.5676, 0.5722, 0.7645], ["Si", 0.4533, 0.8122, 0.7352], ["N", 0.648, 0.9977, 0.4594], ["N", 0.813, 0.2451, 0.557], ["N", 0.1493, 0.4859, 0.497], ["N", 0.1894, 0.2856, 0.3158], ["O", 0.1402, 0.6985, 0.3774], ["N", 0.9417, 0.3166, 0.6623], ["O", 0.957, 0.952, 0.618], ["N", 0.4008, 0.3014, 0.2691], ["Si", 0.8798, 0.8511, 0.7329], ["Si", 0.2, 0.036, 0.3991], ["N", 0.5418, 0.5675, 0.6651], ["N", 0.7154, 0.3641, 0.8862], ["Si", 0.5373, 0.4721, 0.7151], ["Si", 0.6649, 0.313, 0.7489], ["N", 0.7902, 0.7277, 0.3276], ["N", 0.1486, 0.0407, 0.2524], ["Si", 0.9531, 0.3531, 0.5961], ["N", 0.3372, 0.0757, 0.7616], ["Si", 0.8065, 0.0579, 0.4259], ["N", 0.7745, 0.8607, 0.7833], ["Si", 0.4804, 0.8375, 0.337], ["Si", 0.4021, 0.5999, 0.668], ["N", 0.0138, 0.5324, 0.5819], ["Si", 0.6548, 0.424, 0.8443], ["Si", 0.3712, 0.232, 0.6551], ["N", 0.5827, 0.6176, 0.2458], ["N", 0.5576, 0.7636, 0.5235], ["N", 0.5479, 0.0013, 0.5559], ["Si", 0.667, 0.3908, 0.6398], ["N", 0.0526, 0.287, 0.5666], ["Si", 0.6625, 0.8627, 0.6466], ["O", 0.0731, 0.8918, 0.817], ["N", 0.0827, 0.5996, 0.6779], ["O", 0.7224, 0.497, 0.2683], ["O", 0.3329, 0.7955, 0.3059], ["O", 0.383, 0.6468, 0.7269], ["N", 0.1427, 0.9645, 0.4534], ["Si", 0.9042, 0.8421, 0.3816], ["O", 0.4508, 0.0534, 0.4099], ["Si", 0.5536, 0.4623, 0.2743], ["O", 0.0685, 0.7074, 0.4999], ["N", 0.8592, 0.6968, 0.7624], ["N", 0.1405, 0.7953, 0.7502], ["Si", 0.4504, 0.4204, 0.5624], ["N", 0.7762, 0.8069, 0.682], ["Si", 0.589, 0.6256, 0.3689], ["Si", 0.5196, 0.2209, 0.4004], ["Si", 0.7012, 0.9547, 0.7608], ["O", 0.1667, 0.2863, 0.2148], ["O", 0.1376, 0.3949, 0.3968], ["Si", 0.3548, 0.3121, 0.3338], ["N", 0.0742, 0.9444, 0.3536], ["Si", 0.7315, 0.1279, 0.3542], ["N", 0.6167, 0.1485, 0.7288], ["N", 0.5552, 0.3235, 0.7958], ["N", 0.7179, 0.0396, 0.6377], ["Si", 0.6746, 0.1297, 0.5933], ["Si", 0.4406, 0.0529, 0.7157], ["Si", 0.2255, 0.1176, 0.5595], ["N", 0.8486, 0.9407, 0.4068], ["N", 0.7176, 0.7666, 0.5928], ["Si", 0.7225, 0.6702, 0.642], ["N", 0.2147, 0.1283, 0.6258], ["Si", 0.9075, 0.9272, 0.5591], ["N", 0.4994, 0.347, 0.6114], ["N", 0.5948, 0.5242, 0.5243], ["N", 0.1388, 0.5181, 0.3046], ["O", 0.8243, 0.3903, 0.7676], ["N", 0.9202, 0.7212, 0.4215], ["N", 0.006, 0.5913, 0.824], ["Si", 0.9888, 0.6294, 0.6301], ["Si", 0.0059, 0.8095, 0.4763], ["N", 0.6002, 0.62, 0.4295], ["N", 0.9018, 0.2732, 0.3375], ["N", 0.0977, 0.8155, 0.6441], ["N", 0.3779, 0.3163, 0.7145], ["N", 0.2919, 0.7415, 0.558], ["N", 0.9356, 0.2105, 0.4621], ["Si", 0.1818, 0.7724, 0.6924], ["O", 0.7183, 0.1164, 0.8998], ["Si", 0.8399, 0.3746, 0.3692], ["O", 0.8167, 0.1024, 0.7353], ["Si", 0.1643, 0.6831, 0.3176], ["N", 0.3666, 0.8768, 0.7032], ["Si", 0.6767, 0.7585, 0.2851], ["Si", 0.0093, 0.7261, 0.7925], ["N", 0.5619, 0.7403, 0.3318], ["Si", 0.7684, 0.1717, 0.6835], ["N", 0.3599, 0.5181, 0.5692], ["Si", 0.1628, 0.9565, 0.7637], ["Si", 0.6819, 0.705, 0.5315], ["O", 0.6058, 0.9973, 0.3209], ["O", 0.3054, 0.0231, 0.5517], ["N", 0.4795, 0.7481, 0.6302], ["N", 0.5675, 0.3364, 0.4456], ["O", 0.44, 0.82, 0.3956], ["N", 0.5139, 0.469, 0.338], ["Si", 0.7969, 0.274, 0.8771], ["O", 0.2354, 0.4718, 0.6659], ["Si", 0.9691, 0.4289, 0.7988], ["O", 0.6921, 0.5872, 0.8456], ["N", 0.6881, 0.251, 0.6359], ["Si", 0.9788, 0.6149, 0.3999], ["Si", 0.0901, 0.3596, 0.3375], ["H", 0.8207, 0.9868, 0.2652], ["H", 0.1114, 0.2265, 0.1875], ["H", 0.1716, 0.5116, 0.2695], ["H", 0.6183, 0.6306, 0.2099], ["H", 0.2067, 0.2985, 0.8014], ["H", 0.2406, 0.214, 0.8468], ["H", 0.0392, 0.6056, 0.86], ["H", 0.633, 0.0906, 0.918]]}, "structure_after_r2scan": {"lattice_angstrom": [[11.0, 0.0, 0.0], [-5.5, 9.526, 0.0], [0.0, 0.0, 26.612]], "sites_fractional": [["Mo", 0.162, 0.6167, 0.0484], ["S", 0.8303, 0.2851, 0.99], ["S", 0.8291, 0.2838, 0.1069], ["Mo", 0.329, 0.9502, 0.0484], ["S", 0.9954, 0.6171, 0.9896], ["S", 0.9956, 0.6171, 0.1072], ["Mo", 0.1628, 0.1167, 0.0484], ["S", 0.8283, 0.7832, 0.9901], ["S", 0.8295, 0.7839, 0.1076], ["Mo", 0.3289, 0.4501, 0.0487], ["S", 0.9954, 0.1165, 0.9898], ["S", 0.9961, 0.117, 0.107], ["Mo", 0.4953, 0.7834, 0.049], ["S", 0.1628, 0.4504, 0.9897], ["S", 0.1624, 0.4507, 0.1072], ["Mo", 0.4961, 0.2839, 0.0484], ["S", 0.1622, 0.95, 0.9897], ["S", 0.1627, 0.9502, 0.1071], ["Mo", 0.6621, 0.6171, 0.0492], ["S", 0.3293, 0.2839, 0.9897], ["S", 0.3296, 0.2833, 0.1071], ["Mo", 0.8287, 0.9499, 0.0488], ["S", 0.4958, 0.617, 0.9902], ["S", 0.4948, 0.6165, 0.1077], ["Mo", 0.6625, 0.1166, 0.0483], ["S", 0.3292, 0.7834, 0.9899], ["S", 0.3282, 0.7835, 0.1073], ["Mo", 0.8288, 0.451, 0.0485], ["S", 0.4959, 0.117, 0.9896], ["S", 0.4961, 0.1169, 0.107], ["Mo", 0.9957, 0.7837, 0.0485], ["S", 0.6621, 0.4521, 0.9904], ["S", 0.6621, 0.4499, 0.1076], ["Mo", 0.9965, 0.2841, 0.0484], ["S", 0.6617, 0.9486, 0.9902], ["S", 0.6622, 0.9505, 0.1074], ["O", 0.0798, 0.4503, 0.7578], ["Si", 0.7188, 0.692, 0.7956], ["Si", 0.8481, 0.6163, 0.3065], ["O", 0.0709, 0.0472, 0.5393], ["N", 0.9489, 0.3353, 0.85], ["Si", 0.9233, 0.2043, 0.5323], ["O", 0.5443, 0.9077, 0.7901], ["N", 0.8682, 0.7992, 0.5176], ["N", 0.8697, 0.5301, 0.3533], ["Si", 0.2172, 0.4044, 0.5434], ["O", 0.381, 0.9065, 0.4835], ["Si", 0.6382, 0.9539, 0.5203], ["N", 0.8086, 0.5866, 0.6313], ["O", 0.4144, 0.1258, 0.6679], ["Si", 0.5852, 0.4916, 0.4642], ["N", 0.6575, 0.2516, 0.3673], ["N", 0.6572, 0.4287, 0.7057], ["O", 0.7645, 0.9108, 0.2575], ["O", 0.6133, 0.8892, 0.7112], ["Si", 0.4879, 0.9535, 0.4382], ["N", 0.2684, 0.2671, 0.816], ["N", 0.339, 0.1942, 0.3784], ["N", 0.8229, 0.0195, 0.5278], ["Si", 0.0912, 0.9132, 0.2953], ["N", 0.0346, 0.733, 0.29], ["Si", 0.3824, 0.2596, 0.7756], ["Si", 0.3744, 0.9346, 0.5431], ["Si", 0.0868, 0.9853, 0.6547], ["Si", 0.1333, 0.6293, 0.5345], ["Si", 0.2107, 0.2139, 0.2584], ["Si", 0.0913, 0.467, 0.6961], ["N", 0.057, 0.9906, 0.7209], ["N", 0.3021, 0.3, 0.5372], ["Si", 0.0488, 0.3986, 0.4501], ["N", 0.9337, 0.4541, 0.43], ["Si", 0.4275, 0.7116, 0.5718], ["O", 0.5729, 0.5869, 0.767], ["Si", 0.4571, 0.827, 0.738], ["N", 0.6575, 0.0156, 0.4587], ["N", 0.8197, 0.2569, 0.5604], ["N", 0.1547, 0.4975, 0.5], ["N", 0.1796, 0.2837, 0.3163], ["O", 0.1361, 0.6929, 0.3806], ["N", 0.9442, 0.3336, 0.6666], ["O", 0.9603, 0.9693, 0.6196], ["N", 0.3933, 0.3043, 0.2706], ["Si", 0.8833, 0.8653, 0.7355], ["Si", 0.1923, 0.0415, 0.4015], ["N", 0.5473, 0.5829, 0.667], ["N", 0.713, 0.3661, 0.888], ["Si", 0.543, 0.4875, 0.7173], ["Si", 0.6697, 0.3289, 0.7516], ["N", 0.7854, 0.7285, 0.3317], ["N", 0.1412, 0.0374, 0.2545], ["Si", 0.9576, 0.3689, 0.6008], ["N", 0.342, 0.0902, 0.7648], ["Si", 0.832, 0.0476, 0.4523], ["N", 0.7774, 0.873, 0.786], ["Si", 0.4715, 0.8332, 0.3398], ["Si", 0.4071, 0.615, 0.6704], ["N", 0.0183, 0.5464, 0.5848], ["Si", 0.6599, 0.4352, 0.8464], ["Si", 0.3738, 0.2462, 0.6579], ["N", 0.5839, 0.6238, 0.248], ["N", 0.561, 0.7774, 0.5252], ["N", 0.5525, 0.0176, 0.5581], ["Si", 0.6715, 0.406, 0.6421], ["N", 0.0606, 0.3034, 0.5724], ["Si", 0.6674, 0.8788, 0.6502], ["O", 0.0777, 0.908, 0.8199], ["N", 0.0871, 0.616, 0.6805], ["O", 0.7145, 0.4948, 0.2733], ["O", 0.3244, 0.79, 0.3092], ["O", 0.389, 0.6622, 0.7294], ["N", 0.1425, 0.9718, 0.456], ["Si", 0.9016, 0.8455, 0.3856], ["O", 0.4491, 0.0588, 0.4094], ["Si", 0.5471, 0.4655, 0.2766], ["O", 0.0722, 0.7149, 0.5007], ["N", 0.8638, 0.7104, 0.7649], ["N", 0.1456, 0.8119, 0.753], ["Si", 0.4536, 0.4324, 0.5658], ["N", 0.7817, 0.8239, 0.6838], ["Si", 0.5873, 0.6299, 0.3708], ["Si", 0.5065, 0.2254, 0.4029], ["Si", 0.7052, 0.9683, 0.7644], ["O", 0.1535, 0.2736, 0.2137], ["O", 0.133, 0.4008, 0.3977], ["Si", 0.3472, 0.3159, 0.3351], ["N", 0.0693, 0.9472, 0.3557], ["Si", 0.7116, 0.1478, 0.3413], ["N", 0.6221, 0.1644, 0.7312], ["N", 0.5588, 0.3375, 0.7979], ["N", 0.7244, 0.0547, 0.6398], ["Si", 0.6784, 0.1449, 0.5966], ["Si", 0.4448, 0.0679, 0.7187], ["Si", 0.2276, 0.1298, 0.5623], ["N", 0.8524, 0.9521, 0.4098], ["N", 0.7264, 0.7849, 0.5937], ["Si", 0.728, 0.6866, 0.644], ["N", 0.2176, 0.1431, 0.6282], ["Si", 0.9097, 0.934, 0.5613], ["N", 0.5027, 0.3605, 0.6144], ["N", 0.5961, 0.5343, 0.5265], ["N", 0.1214, 0.5105, 0.3057], ["O", 0.8264, 0.4062, 0.7736], ["N", 0.9201, 0.7262, 0.4243], ["N", 0.0122, 0.6093, 0.828], ["Si", 0.9933, 0.6453, 0.633], ["Si", 0.0075, 0.8159, 0.4788], ["N", 0.602, 0.6264, 0.4313], ["N", 0.8868, 0.2633, 0.3446], ["N", 0.1004, 0.8313, 0.6469], ["N", 0.3833, 0.3314, 0.717], ["N", 0.2961, 0.7549, 0.5598], ["N", 0.9541, 0.2236, 0.468], ["Si", 0.1862, 0.7887, 0.6952], ["O", 0.7119, 0.1132, 0.8894], ["Si", 0.8314, 0.3755, 0.3773], ["O", 0.82, 0.1163, 0.7388], ["Si", 0.1539, 0.678, 0.3204], ["N", 0.3712, 0.8917, 0.7057], ["Si", 0.6789, 0.764, 0.2877], ["Si", 0.0147, 0.7424, 0.7953], ["N", 0.5615, 0.7464, 0.3334], ["Si", 0.7722, 0.1861, 0.6869], ["N", 0.3659, 0.5324, 0.5724], ["Si", 0.1669, 0.9733, 0.7665], ["Si", 0.6841, 0.7156, 0.5334], ["O", 0.5962, 0.9976, 0.322], ["O", 0.3065, 0.0341, 0.5537], ["N", 0.4861, 0.7643, 0.6324], ["N", 0.566, 0.3423, 0.4476], ["O", 0.4402, 0.8262, 0.3985], ["N", 0.5041, 0.4735, 0.3395], ["Si", 0.7991, 0.2807, 0.8774], ["O", 0.2391, 0.4884, 0.6687], ["Si", 0.9744, 0.4463, 0.8032], ["O", 0.6977, 0.5988, 0.8484], ["N", 0.6915, 0.2657, 0.6382], ["Si", 0.9764, 0.6172, 0.4044], ["Si", 0.0826, 0.3573, 0.3395], ["H", 0.8654, 0.9577, 0.255], ["H", 0.1048, 0.2085, 0.1867], ["H", 0.1492, 0.5028, 0.2698], ["H", 0.6203, 0.636, 0.2121], ["H", 0.2082, 0.3092, 0.8068], ["H", 0.2406, 0.2171, 0.8494], ["H", 0.0604, 0.6309, 0.8619], ["H", 0.6158, 0.0776, 0.8992]]}, "definitions": "The barrier for holes is the channel's valence edge less the insulator's, and that for electrons is the insulator's conduction edge less the channel's. By our own rule, the glass's valence edge passes over one filled level for every 20 anions, which in oxides usually puts it 0.2 to 0.7 eV under the highest, and with nitrogen can put it further. Its conduction edge passes over up to as many empty levels that are spread over fewer than ten atoms.", "notes_on_the_results": {"why_null": "Most of this design's stacks have no gap, so charge can cross their interfaces and pin the line-up. The mean barriers are left null, as are those of each stack with no gap."}, "run_times": ["r²SCAN and HSE06 on the channel in our DFT code, 2 runs (3 to 12 atoms): 8 to 30 s each on 16 vCPUs (AMD EPYC, Intel Xeon).", "melt, quench and vibrations of the glass with PET-MAD, 6 runs (129 atoms): 2,822 to 3,154 s each on 4 vCPUs (AMD EPYC).", "r²SCAN relaxation of the glass in our DFT code, 5 runs (129 atoms): 83 to 142 s each on 16 vCPUs (AMD EPYC, Intel Xeon).", "levels of the glass in our DFT code, once with HSE06 and twice with dielectric-dependent PBE0, 5 runs (129 atoms): 141 to 441 s each on 16 vCPUs (AMD EPYC, Intel Xeon).", "r²SCAN relaxation of the glass in our DFT code, with no result: 363 s on 16 vCPUs (Intel Xeon).", "melt and quench of the film with PET-MAD, 16 runs (150 atoms): 1,749 to 3,215 s each on 4 vCPUs (AMD EPYC).", "relaxation of the sheet on the film with PET-MAD and D3, 16 runs (186 atoms): 266 to 916 s each on 4 vCPUs (AMD EPYC, Intel Xeon).", "r²SCAN+rVV10 relaxation of the stack in our DFT code, 16 runs (186 atoms): 59 to 168 s each on 16 vCPUs (AMD EPYC)."]}